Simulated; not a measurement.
{"formula": "Sr2InReN4", "space_group": "P-1", "property": "electric field gradients and quadrupole couplings", "method": {"name": "r²SCAN", "program": "dft", "known_error": "In our tests on 74 crystals, 83 quadrupole couplings of various elements lay typically 10% from the measured ones, and within 25% four times in five, though small ones can be far off."}, "notes": ["The gradients are for atoms at rest. Vzz is the tensor's principal value of largest size. A coupling is the size of eQVzz/h, for the isotope's tabulated quadrupole moment Q (Stone, IAEA, INDC(NDS)-0833, 2021). A site's number counts its element's sites in the structure's order. The gradients are calculated with harder PAW data than usual, which can change the gradients at elements other than Re by about a tenth.", "Spin–orbit coupling is left out, which can move the gradients at and beside In and Re. In our tests it moved some heavy elements' by next to nothing, and Bi's in Bi₂Se₃ by over half.", "The remaining notes are on the crystal's structure and ground state.", "The gap in r²SCAN is typically 20 to 30% too narrow, by our tests."], "caution": "Some of these results are doubtful; see the notes after them.", "structure": {"cell": {"a": 5.744, "b": 6.172, "c": 8.278, "alpha": 87.12, "beta": 85.4, "gamma": 89.6}, "sites": [["Sr", "2i", 0.2055, 0.226, 0.0237], ["Sr", "2i", 0.2258, 0.2116, 0.5356], ["In", "2i", 0.2869, 0.6882, 0.225], ["Re", "2i", 0.2603, 0.7138, 0.705], ["N", "2i", 0.0801, 0.4791, 0.773], ["N", "2i", 0.1517, 0.9475, 0.8059], ["N", "2i", 0.2462, 0.7833, 0.4877], ["N", "2i", 0.4356, 0.3412, 0.2618]], "relaxed_in": "r²SCAN", "starting_structure": "a guess, made by putting other elements into another crystal's structure, and relaxing or resizing it with learned potentials"}, "values": {"sites": {"Sr1": {"Vzz_1e21_V_per_m2": -8.08, "asymmetry": 0.67, "isotope": "87Sr", "quadrupole_coupling_size_MHz": 59.6, "highest_NQR_line_MHz": 9.56}, "Sr2": {"Vzz_1e21_V_per_m2": -7.39, "asymmetry": 0.58, "isotope": "87Sr", "quadrupole_coupling_size_MHz": 54.5, "highest_NQR_line_MHz": 8.83}, "In": {"Vzz_1e21_V_per_m2": -16.3, "asymmetry": 0.44, "isotope": "115In", "quadrupole_coupling_size_MHz": 305, "highest_NQR_line_MHz": 50.0}, "Re": {"Vzz_1e21_V_per_m2": 10.9, "asymmetry": 0.61, "Vzz_axis": "at 52° to its shortest bond (to N)", "isotope": "187Re", "quadrupole_coupling_size_MHz": 513, "highest_NQR_line_MHz": 145}, "N1": {"Vzz_1e21_V_per_m2": -0.95, "asymmetry": 0.63, "isotope": "14N", "quadrupole_coupling_size_MHz": 0.47, "highest_NQR_line_MHz": 0.426}, "N2": {"Vzz_1e21_V_per_m2": -1.53, "asymmetry": 0.53, "isotope": "14N", "quadrupole_coupling_size_MHz": 0.757, "highest_NQR_line_MHz": 0.667}, "N3": {"Vzz_1e21_V_per_m2": -1.04, "asymmetry": 0.64, "isotope": "14N", "quadrupole_coupling_size_MHz": 0.514, "highest_NQR_line_MHz": 0.469}, "N4": {"Vzz_1e21_V_per_m2": 1.57, "asymmetry": 0.98, "isotope": "14N", "quadrupole_coupling_size_MHz": 0.774, "highest_NQR_line_MHz": 0.77}}}, "ground_state": {"method": "r²SCAN", "program": "dft", "energy_above_hull_meV_per_atom": 0, "magnetic_order": "none"}, "notes_on_the_results": {"notes": ["By Löwdin's projections, Re's d orbitals hold 5.05 electrons, and dxy + dx²−y² − (dxz + dyz)/2 − dz² is +0.01, with z along the axis of Vzz. These counts move charge from anions to cations, so they compare only between sites with like neighbours, and to about 0.03 electron. A positive imbalance makes Vzz more positive, but uneven p orbitals, which aren't counted, often outweigh it.", "Where the asymmetry is near 1, Vzz's sign and axis say little."]}, "run_times": {"this_property": ["r²SCAN single point with electric field gradients (16 atoms, 140 k-points, 800 eV cutoff): 47 s on 16 vCPUs (Intel Xeon).", "r²SCAN single point (16 atoms, 140 k-points): 20 s on 16 vCPUs (Intel Xeon).", "Together these used 18 vCPU-minutes."]}}